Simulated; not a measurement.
{"formula": "Ti3NbMn4", "space_group": "Pmmm", "property": "magnetic ground state among collinear orders", "method": {"name": "r²SCAN", "program": "dft", "known_error": "On metals of V to Ni other than oxides and halides in our tests, it told rightly whether a magnet has a net moment or is an antiferromagnet in 82 of 96, made strong magnets' net moments 14% too large on average, and gave moments to 13 of 22 that have no magnetic order. Its competing phases and elements may have used any of our builds. Put on one zero, their energies agreed within 0.13 meV per atom in nine of ten, but about one magnetic run in fifty ended in another state."}, "notes": ["The moments are spins alone, and a site's is that within a sphere whose radius is about 0.4 of its atom's shortest bond.", "A label such as Ti1 counts that element's sites, in the structure's order.", "Moments that are too large can reverse the polarisation's sign, as they do in iron.", "In our tests r²SCAN made most magnetic metals' net moments too large, a few by over half. A weak moment can be several times too large, and even a large one may not be real."], "caution": "Some of these results are doubtful; see the notes after them.", "values": {"magnetic_order": "ferrimagnetic", "kind_of_order_is_decided_in_this_method": true, "net_moment_μB_per_formula_unit": 2.42, "magnetisation_T": 0.26, "site_moments_μB": {"Ti1": -0.7, "Ti2": -0.62, "Nb": -0.43, "Mn1": 2.22, "Mn2": 0.76, "Mn3": 1.37}, "spin_polarisation_at_fermi_level_percent": -69, "list_of_orders": [{"order": "parallel spins on Mn1 and Mn3 with Ti1 and Ti2 opposed", "energy_meV_per_magnetic_atom": 0}, {"order": "spins opposed in none of the Mn1–Mn1 pairs at 3.02 Å and all at 4.27 Å (2.6 μB on only 1/4 of the Mn)", "energy_meV_per_magnetic_atom": 61}, {"order": "spins opposed in none of the Mn1–Mn3 pairs at 3.00 Å, all of the Mn1–Mn1 pairs at 3.02 Å and none at 4.27 Å (0.3 to 2.8 μB on only 3/4 of the Mn)", "energy_meV_per_magnetic_atom": 75}, {"order": "spins opposed in all of the Mn1–Mn3 pairs at 3.00 Å, none of the Mn1–Mn1 pairs at 3.02 Å, none of the Mn3–Mn3 pairs at 3.02 Å and none of the Mn1–Mn1 pairs at 4.27 Å (1.0 μB on Mn)", "energy_meV_per_magnetic_atom": 102}]}, "structure": {"cell": {"a": 3.019, "b": 4.271, "c": 8.515}, "sites": [["Ti", "1a", 0, 0, 0], ["Ti", "2r", 0, 0.5, 0.2515], ["Nb", "1c", 0, 0, 0.5], ["Mn", "1f", 0.5, 0.5, 0], ["Mn", "1h", 0.5, 0.5, 0.5], ["Mn", "2s", 0.5, 0, 0.2469]], "relaxed_in": "r²SCAN", "starting_structure": "a calculated one from the Alexandria database"}, "ground_state": {"method": "r²SCAN", "program": "dft", "energy_above_hull_meV_per_atom": 26}, "notes_on_the_results": {"notes": ["By their coarse meshes of k-points, the list's energies can be several meV off.", "The polarisation is averaged over about 0.1 eV, and is negative since it favours the minority spin.", "This is the lowest state found from 27 collinear starts. The list's distances and energies, per Mn, are from rougher runs with fewer k-points, on the structure relaxed from parallel spins. With the two compared states relaxed and with the full k-points, the best other state whose large spins aren't parallel (spins opposed in half of the Mn1–Mn3 pairs at 3.00 Å, none of Mn1–Mn1 at 3.02 Å, none of Mn3–Mn3 at 3.02 Å and all of Mn1–Mn1 at 4.27 Å) lies 48 meV per Mn higher. The list leaves out further states, from +80 up."]}}